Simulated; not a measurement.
{"material": "amorphous SiO₂/largely crystalline HfO₂ with an oxide layer of Ho, at 10.9×10¹⁴ cations/cm²", "family": "thinner and thicker dipole layers between amorphous silica and largely crystalline hafnia", "design": {"dopant": "Ho", "codopant": null, "share": 50, "cations": 12}, "added_cations_1e14_per_cm2": {"Ho": 10.88}, "method": "Learned potentials made this structure. NEP89 quenched the two films, and PET-MAD relaxed them, and then, with every mass set to 25 u, melted the middle of the stack at 5000 K, held it at 3200 K for 4.5 ps, cooled it to 1400 K in 9 ps and then to 100 K, and relaxed it. r²SCAN in our DFT code at 500 eV (PAW, Γ point, dipole correction) then relaxed it for up to 12 steps, towards 0.12 eV/Å. Atoms tagged 0 stayed where the potentials put them, and those tagged 2 moved as one body. The undoped stacks' and crystalline oxides' values were calculated beforehand in our DFT code, with the same PAW files. A threshold shift is the vacuum step of a blank, which is the same stack with a layer of HfO₂, less this stack's. The learned potential is poor for open 4f shells, so it melted Y in place of Ho, and only the DFT relaxation tells the two apart. There Ho is trivalent, with its 4f electrons held in the core, so their levels are left out of the gap. The blank's layer has as many cations as this one. What HSE06 adds to the blank is taken from a blank with eight. No cell was tested for whether bonds still join the silica to the hafnia.", "check_against_measurements": "At this dose the method failed its check. With La, Al and Y, mean shifts from the blank were 0.37 V off, where predicting no shift gives 0.29, though the three came out in the measured order. From the stack with no layer, which wasn't the check's zero, they were 0.20 V off. The measured values were interpolated or scaled from other doses, and the other elements and quantities are unchecked at this one. No measured shift was compared for Ho.", "limits": "There is no silicon channel, gate metal or fixed charge, and the layer was put at the interface by hand. The potentials have no explicit long-range electrostatics. PET-MAD's energies favour large dipoles more than r²SCAN's do, so it probably exaggerates differences between layers. The slab's free faces can set its gap. The melt's height is fixed by an assumed volume for each oxide, which the added thickness mostly repeats.", "note": "This is one small glass. Its step scatters from glass to glass by 0.6 to 1.2 V, depending on the layer, so only the mean of many is a prediction. A state's shares are as our DFT code divides it among the atoms, and another division would give other shares.", "caution": "Some of these results are doubtful; see the notes after them.", "zero_of_the_shifts": "The blank only adds HfO₂ to HfO₂, which should shift nothing, yet its vacuum step lies 0.41 ± 0.05 V from that of the stack with no layer, for an unknown cause. So the zero of these shifts is unsure by about that much, and those from the blank were mostly more negative than the measured ones.", "threshold_shift_of_all_cells_V": {"mean": -0.715, "standard_error": 0.075, "cells": 128, "mean_from_the_stack_with_no_layer": -0.305}, "r2SCAN": {"vacuum_step_hafnia_less_silica_eV": -1.152, "slab_gap_eV": 4.085, "highest_filled_state_shares": {"O": 0.95, "Si": 0.0, "Hf": 0.01, "Ho": 0.04}, "lowest_empty_state_shares": {"O": 0.41, "Si": 0.0, "Hf": 0.58, "Ho": 0.01}, "threshold_shift_V": -0.591, "largest_force_left_eV_per_angstrom": 0.426, "dopants": {"Ho": {"effective_coordination_number": 5.09, "oxygen_bond_angstrom": 2.242, "share_of_its_oxygens_on_Si": 0.24, "share_of_its_oxygens_on_Hf": 0.7}}, "Si_O_Si_bridges": 43, "oxygens_on_one_Si": 10, "O_O_bonds": 0}, "structure_from_the_learned_potentials": {"cell_angstrom": [10.5, 10.5, 30.0], "elements": "O O O O Si O O Si Si Si O O Si O O O O Si Si O O O O O Si Si O Si O O O O O Si Si Si O Si Si Si Si O O O O O O Si O O O O O O O O O O Si Si Si O O Si O O Si O O O Si O O O O O Hf O O Hf O O O O Hf O O O O O O O Hf O Hf O Hf O O Hf O O Hf Hf Hf Hf O Hf Hf O O Hf O O Hf O O O O O O Hf Hf O Hf O O O O O Hf Hf Hf O O Hf O Hf O O Hf O O O Ho Ho O O O O Ho O Ho Ho Ho Ho O Ho O O O Ho O O Ho O Ho O O O O Ho O O", "tags": "101101000001100010010001011001010111111110001101100101011110111010010001211112222122122111112211122211121112211212122121211121121212222212211222111111111111111111111111111111", "positions_angstrom": [[1.464, 8.093, 9.778], [8.428, 9.501, 7.19], [1.322, 2.241, 9.335], [7.594, 6.232, 15.826], [6.46, 1.243, 5.714], [1.467, 8.526, 15.139], [7.334, 5.438, 5.431], [0.918, 10.482, 6.228], [5.293, 10.36, 7.959], [8.407, 6.592, 5.889], [3.147, 2.494, 5.797], [4.51, 4.895, 14.981], [8.249, 9.427, 10.541], [2.041, 4.934, 5.767], [6.105, 4.55, 7.681], [6.341, 0.931, 7.306], [5.246, 10.352, 9.598], [0.314, 2.493, 8.041], [7.405, 8.448, 7.886], [1.089, 10.384, 10.804], [0.814, 1.424, 6.951], [8.409, 8.034, 5.059], [5.873, 8.886, 7.497], [3.526, 5.025, 12.398], [0.693, 5.272, 6.635], [5.495, 10.28, 11.221], [7.55, 4.627, 9.932], [3.574, 0.929, 5.842], [9.287, 2.164, 8.434], [5.498, 2.861, 9.509], [3.861, 0.274, 7.318], [4.843, 1.109, 11.916], [2.281, 0.068, 5.33], [0.719, 8.827, 11.022], [5.521, 7.905, 13.079], [3.362, 4.47, 13.919], [10.202, 4.332, 17.383], [0.762, 7.871, 8.293], [8.963, 1.688, 9.979], [0.438, 8.25, 13.899], [3.545, 1.446, 12.888], [7.872, 6.982, 7.381], [10.147, 10.115, 5.28], [5.003, 0.852, 5.044], [9.528, 8.604, 11.165], [9.758, 7.662, 8.666], [0.218, 3.897, 7.3], [6.686, 3.438, 10.522], [2.287, 1.879, 11.888], [9.927, 5.966, 5.864], [1.153, 6.205, 7.863], [4.903, 9.006, 12.009], [7.592, 0.254, 5.054], [1.206, 8.244, 12.454], [3.555, 4.084, 7.808], [7.002, 2.215, 15.814], [4.584, 7.803, 14.403], [7.639, 2.154, 10.768], [1.158, 1.499, 10.796], [6.264, 4.364, 6.049], [4.9, 5.232, 11.556], [8.905, 0.109, 9.707], [1.866, 4.715, 14.46], [4.898, 4.13, 8.721], [10.115, 1.976, 11.143], [6.743, 2.852, 5.599], [3.355, 4.049, 6.182], [9.688, 8.338, 16.826], [0.94, 9.397, 7.432], [4.732, 4.597, 5.494], [8.635, 9.6, 5.581], [7.451, 8.382, 9.551], [4.509, 9.57, 23.141], [5.469, 9.428, 18.977], [8.201, 9.88, 19.049], [2.885, 4.06, 17.261], [1.948, 2.597, 20.798], [7.278, 0.824, 24.9], [1.98, 9.569, 22.934], [0.738, 2.571, 24.523], [7.277, 7.827, 24.912], [8.492, 2.642, 19.277], [7.277, 4.32, 24.906], [4.834, 4.325, 24.949], [8.181, 8.159, 15.242], [4.834, 7.819, 24.952], [4.513, 2.573, 23.136], [8.276, 7.697, 21.073], [8.374, 0.893, 21.305], [8.371, 4.386, 21.28], [4.779, 0.917, 17.238], [1.916, 0.308, 16.612], [5.982, 2.571, 24.529], [9.756, 9.57, 23.143], [4.48, 4.407, 18.914], [3.089, 5.922, 19.221], [7.198, 2.635, 20.833], [4.836, 0.823, 24.952], [7.229, 6.08, 22.951], [5.981, 9.57, 24.532], [3.221, 0.795, 21.233], [3.542, 7.521, 17.211], [9.725, 0.781, 19.64], [0.732, 6.071, 24.525], [4.262, 0.675, 19.197], [0.055, 10.132, 16.068], [3.403, 0.31, 13.985], [3.394, 7.821, 23.42], [5.977, 6.072, 24.532], [3.151, 4.342, 21.286], [10.037, 0.772, 17.688], [8.642, 7.823, 23.434], [5.894, 4.188, 20.394], [7.227, 9.572, 22.947], [6.977, 6.083, 20.637], [4.511, 6.073, 23.132], [10.09, 4.325, 24.954], [0.612, 4.291, 21.032], [2.031, 7.824, 24.898], [5.918, 1.191, 20.214], [9.758, 6.075, 23.139], [1.867, 5.88, 20.851], [1.81, 9.715, 20.864], [0.701, 0.949, 21.088], [3.397, 4.322, 23.417], [10.003, 6.961, 14.233], [2.781, 7.793, 21.136], [1.984, 2.574, 22.934], [2.967, 9.596, 19.232], [2.031, 4.318, 24.892], [4.263, 7.808, 19.349], [3.399, 0.821, 23.418], [8.645, 4.323, 23.432], [10.091, 0.823, 24.952], [9.76, 2.575, 23.14], [0.736, 9.569, 24.524], [0.161, 9.322, 19.868], [8.648, 0.822, 23.429], [2.031, 0.819, 24.888], [10.445, 1.553, 15.234], [9.77, 4.342, 19.472], [1.981, 6.078, 22.939], [10.088, 7.819, 24.956], [7.233, 2.577, 22.945], [3.384, 9.422, 15.666], [10.362, 4.958, 13.467], [9.881, 9.47, 14.079], [7.047, 8.186, 13.566], [0.529, 6.232, 19.264], [0.639, 2.59, 19.206], [5.441, 6.577, 16.279], [6.506, 8.573, 16.402], [9.356, 7.843, 18.941], [4.903, 2.774, 15.946], [8.092, 4.243, 16.449], [8.863, 6.277, 10.1], [5.607, 6.566, 12.111], [8.552, 1.571, 14.335], [5.895, 3.953, 11.857], [4.626, 5.231, 9.934], [10.072, 5.414, 11.484], [1.054, 2.408, 17.011], [8.31, 10.299, 15.669], [8.879, 3.743, 14.47], [6.872, 9.54, 20.76], [5.585, 7.617, 20.93], [6.93, 0.004, 17.286], [5.742, 4.153, 17.375], [8.305, 5.782, 19.074], [3.763, 2.819, 13.817], [3.483, 2.572, 19.337], [1.842, 5.92, 17.281], [5.575, 6.325, 18.765], [7.13, 10.108, 11.498]]}, "structure_after_r2SCAN": {"cell_angstrom": [10.5, 10.5, 30.0], "elements": "O O O O Si O O Si Si Si O O Si O O O O Si Si O O O O O Si Si O Si O O O O O Si Si Si O Si Si Si Si O O O O O O Si O O O O O O O O O O Si Si Si O O Si O O Si O O O Si O O O O O Hf O O Hf O O O O Hf O O O O O O O Hf O Hf O Hf O O Hf O O Hf Hf Hf Hf O Hf Hf O O Hf O O Hf O O O O O O Hf Hf O Hf O O O O O Hf Hf Hf O O Hf O Hf O O Hf O O O Ho Ho O O O O Ho O Ho Ho Ho Ho O Ho O O O Ho O O Ho O Ho O O O O Ho O O", "tags": "101101000001100010010001011001010111111110001101100101011110111010010001211112222122122111112211122211121112211212122121211121121212222212211222111111111111111111111111111111", "positions_angstrom": [[1.556, 8.111, 9.642], [8.428, 9.501, 7.19], [1.293, 2.198, 9.323], [7.723, 6.132, 15.235], [6.46, 1.243, 5.714], [1.904, 7.843, 14.842], [7.334, 5.438, 5.431], [0.918, 10.482, 6.228], [5.293, 10.36, 7.959], [8.407, 6.592, 5.889], [3.147, 2.494, 5.797], [4.527, 4.938, 14.629], [8.321, 9.409, 10.543], [2.041, 4.934, 5.767], [6.105, 4.55, 7.681], [6.341, 0.931, 7.306], [5.323, 10.443, 9.569], [0.314, 2.493, 8.041], [7.405, 8.448, 7.886], [1.152, 10.318, 10.839], [0.814, 1.424, 6.951], [8.409, 8.034, 5.059], [5.873, 8.886, 7.497], [3.333, 4.871, 12.21], [0.693, 5.272, 6.635], [5.608, 10.339, 11.161], [7.505, 4.68, 9.961], [3.574, 0.929, 5.842], [9.287, 2.164, 8.434], [5.529, 2.864, 9.498], [3.861, 0.274, 7.318], [4.929, 1.127, 11.897], [2.281, 0.068, 5.33], [0.828, 8.734, 10.942], [5.649, 7.899, 12.808], [3.31, 4.377, 13.756], [10.198, 4.292, 16.637], [0.767, 7.864, 8.237], [8.97, 1.683, 9.968], [0.796, 7.889, 13.668], [3.52, 1.368, 12.726], [7.872, 6.982, 7.381], [10.147, 10.115, 5.28], [5.003, 0.852, 5.044], [9.621, 8.569, 11.099], [9.765, 7.668, 8.631], [0.218, 3.897, 7.3], [6.675, 3.469, 10.534], [2.34, 1.907, 11.726], [9.927, 5.966, 5.864], [1.153, 6.205, 7.863], [5.019, 8.993, 11.766], [7.592, 0.254, 5.054], [1.469, 7.906, 12.178], [3.555, 4.084, 7.808], [7.078, 2.14, 15.225], [4.879, 8.021, 14.221], [7.69, 2.216, 10.815], [1.162, 1.426, 10.757], [6.264, 4.364, 6.049], [4.762, 5.165, 11.488], [8.938, 0.107, 9.687], [1.813, 4.542, 14.356], [4.898, 4.13, 8.721], [10.119, 1.894, 11.167], [6.743, 2.852, 5.599], [3.355, 4.049, 6.182], [9.835, 8.5, 16.19], [0.94, 9.397, 7.432], [4.732, 4.597, 5.494], [8.635, 9.6, 5.581], [7.465, 8.407, 9.557], [4.57, 9.58, 22.345], [5.564, 9.416, 18.315], [8.294, 9.87, 18.326], [2.998, 4.107, 16.738], [2.013, 2.576, 19.973], [7.339, 0.834, 24.105], [2.041, 9.579, 22.139], [0.799, 2.581, 23.727], [7.338, 7.836, 24.116], [8.531, 2.723, 18.509], [7.338, 4.329, 24.111], [4.895, 4.335, 24.153], [8.428, 8.001, 14.67], [4.895, 7.829, 24.156], [4.574, 2.583, 22.34], [8.389, 7.72, 20.318], [8.485, 0.925, 20.507], [8.475, 4.409, 20.512], [4.855, 0.724, 16.47], [1.78, 0.38, 16.061], [6.044, 2.581, 23.734], [9.817, 9.58, 22.348], [4.462, 4.419, 18.33], [3.159, 6.004, 18.526], [7.256, 2.673, 20.06], [4.896, 0.833, 24.156], [7.29, 6.089, 22.156], [6.042, 9.58, 23.737], [3.289, 0.774, 20.447], [3.789, 7.574, 16.699], [9.766, 0.814, 18.845], [0.793, 6.081, 23.73], [4.392, 0.628, 18.481], [-0.015, 10.37, 15.402], [3.259, 0.126, 13.632], [3.455, 7.831, 22.625], [6.038, 6.082, 23.737], [3.226, 4.352, 20.449], [9.6, 1.009, 16.812], [8.702, 7.833, 22.638], [5.95, 4.223, 19.795], [7.288, 9.582, 22.152], [7.046, 6.092, 19.899], [4.572, 6.083, 22.337], [10.151, 4.335, 24.158], [0.706, 4.26, 20.198], [2.092, 7.834, 24.103], [6.03, 1.195, 19.473], [9.818, 6.084, 22.344], [1.898, 5.902, 20.064], [1.861, 9.737, 20.065], [0.766, 0.964, 20.308], [3.458, 4.332, 22.622], [10.186, 6.717, 13.905], [2.842, 7.824, 20.397], [2.045, 2.584, 22.139], [3.043, 9.596, 18.444], [2.092, 4.328, 24.096], [4.355, 7.832, 18.746], [3.46, 0.831, 22.622], [8.706, 4.333, 22.637], [10.152, 0.832, 24.156], [9.821, 2.585, 22.344], [0.797, 9.579, 23.729], [0.261, 9.396, 18.975], [8.709, 0.832, 22.634], [2.092, 0.829, 24.093], [10.459, 1.693, 14.389], [9.82, 4.37, 18.693], [2.042, 6.088, 22.143], [10.149, 7.829, 24.16], [7.294, 2.587, 22.15], [3.442, 9.431, 15.425], [10.447, 4.74, 13.063], [10.394, 9.226, 13.682], [7.268, 7.983, 12.975], [0.587, 6.282, 18.488], [0.728, 2.512, 18.36], [5.677, 6.616, 15.856], [6.952, 8.458, 16.005], [9.406, 7.859, 18.21], [5.049, 2.725, 15.538], [8.112, 4.143, 15.871], [8.879, 6.281, 10.041], [5.396, 6.508, 12.021], [8.482, 1.682, 13.537], [5.803, 3.931, 11.835], [4.564, 5.223, 9.878], [10.244, 5.308, 11.121], [1.114, 2.645, 16.17], [8.335, 10.256, 14.652], [8.718, 3.79, 13.806], [6.98, 9.556, 19.999], [5.704, 7.654, 20.283], [7.223, 0.045, 16.497], [5.894, 4.081, 16.906], [8.374, 5.801, 18.316], [3.676, 2.716, 13.712], [3.62, 2.515, 18.599], [2.05, 6.091, 16.486], [5.667, 6.308, 18.176], [7.246, 10.218, 11.489]]}, "notes_on_the_results": {"known_limit": "Where our DFT code holds a lanthanide's 4f shell in the core, it uses pslibrary's PAW files with an added f projector. That projector was set by agreement with VASP, so a repeat in VASP isn't wholly independent. "}, "run_times": ["melt and quench of 2 cells with the learned potential PET-MAD, 64 runs (174 atoms): 2,765 to 5,926 s each on 4 vCPUs (AMD EPYC, Intel Xeon).", "r²SCAN relaxation in our DFT code, 128 runs (174 atoms): 174 to 1,104 s each on 16 vCPUs (AMD EPYC, Intel Xeon).", "HSE06 single point in our DFT code, 4 runs (174 atoms): 585 to 1,023 s each on 16 vCPUs (AMD EPYC, Intel Xeon)."]}